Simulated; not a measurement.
{"material": "RuAl(110) on Sn-ended Zr₂SnC(0001) (211 MAX structure)", "family": "metal films on conducting carbides and nitrides", "design": {"metal": "RuAl(110)", "substrate": "Zr2SnC(0001):Sn"}, "interface": "RuAl(110) on Sn-ended Zr₂SnC(0001) (211 MAX structure)", "metal_structure": "caesium chloride", "model": "A clean film on a clean face, at 0 K. It is strained to a common cell with at least six of its atoms to a layer, and never to a smaller one or a multiple of that, even where the two lattices match, so it usually meets the face at many different sites. The work of adhesion is the work to part them, or twice the metal's surface energy if that is less. The contact angle follows from it by the Young–Dupré equation.", "method": "r²SCAN+rVV10 with PAW at 450 eV, in the DFT code. The learned potential PET-MAD searched for the face's reconstruction and the film's placing, and DFT relaxed the lowest that it found, with the ceramic's lower half held and the film's outer layers rigid. There is no dipole correction. Each material's crystal and surface energy, and an insulator's band edges, were calculated once beforehand, and aren't among this design's timed runs.", "check_against_measurements": {"summary": "The work of adhesion was compared with published wetting, mostly read at second hand (Samsonov 1980, Xiao 1996, Nicholas 1998, Frage 2002, and others). Nearly all is of liquid drops, whose works were divided by 0.78, the median ratio of the liquids' measured tensions to the calculated surface energies. Only six pairs on these crystals were scored, too few for a verdict. Changes between Ag, Cu, Co and Ni on TiN were 0.89 J/m² off, against 1.68 for predicting none. The one change of substrate was 2.7 J/m² off, against a single doubtful angle for Co on ZrN, so the least change is supported only for a change of metal. On TiN and TiC, Ag, Cu, Co and Sn came out 0.5 to 1.2 J/m² too high. Pairs that reacted in the laboratory or were disputed were left out, though some are allowed here, such as Co on TiC. The angle was not scored, and the height is unchecked. Those six are all on the rock salt structure. Two that were found later, Cu on Mo₂C and Ag on Ti₂SnC, were missed by 0.1 and 0.2 J/m². The second was calculated to wet fully, so its value is just twice silver's surface energy. The other structures are unchecked, as are films of Sb, Bi and compounds.", "properties": {"work of adhesion": {"bar": "missed, with an error in a change of 1.30 J/m² where at most 0.45 was allowed, on 4 independent changes where 8 were needed", "least_change_taken_as_resolved": "1.5 J/m²"}}}, "warnings": ["This face's ending names its highest atoms, or an ionic crystal's highest cation, which needn't make up its whole outer plane.", "The film is perfectly ordered, and none of its elements is let gather at a face. Its contact angle is only formal."], "work_of_adhesion_J_per_m2": 3.23, "work_to_part_J_per_m2": 3.23, "work_to_part_before_sides_relax_J_per_m2": 3.65, "work_to_part_by_PET_MAD_J_per_m2": 2.86, "given_back_as_sides_relax_J_per_m2": {"film": 0.31, "ceramic": 0.11}, "contact_angle_degrees": 79, "metal_surface_energy_J_per_m2": 2.7, "ceramic_surface_energy_mean_of_both_faces_J_per_m2": 2.14, "first_layer_above_highest_ceramic_atom_angstrom": 2.33, "first_layer_to_nearest_ceramic_atom": {"Al–Sn": {"least_angstrom": 2.65, "mean_angstrom": 2.83, "film_atoms": 4, "film_atoms_near_the_least": 3, "near_means_within_angstrom": 0.35}, "Al–Zr": {"least_angstrom": 5.06, "mean_angstrom": 5.17, "film_atoms": 4, "film_atoms_near_the_least": 4, "near_means_within_angstrom": 0.35}, "Al–C": {"least_angstrom": 6.22, "mean_angstrom": 6.34, "film_atoms": 4, "film_atoms_near_the_least": 4, "near_means_within_angstrom": 0.35}, "Ru–Sn": {"least_angstrom": 2.64, "mean_angstrom": 2.67, "film_atoms": 4, "film_atoms_near_the_least": 4, "near_means_within_angstrom": 0.35}, "Ru–Zr": {"least_angstrom": 4.58, "mean_angstrom": 4.74, "film_atoms": 4, "film_atoms_near_the_least": 4, "near_means_within_angstrom": 0.35}, "Ru–C": {"least_angstrom": 5.99, "mean_angstrom": 6.0, "film_atoms": 4, "film_atoms_near_the_least": 4, "near_means_within_angstrom": 0.35}}, "in_the_top_angstrom_of_a_cell_of_the_bare_face": "1 Sn", "area_angstrom2": 49.0, "film_principal_strains": [-0.0008, -0.021], "angle_as_laid_between_film_shortest_in_plane_bond_and_face_shortest_repeat_degrees": 25.3, "k_mesh": [5, 3, 1], "crystals": ["Zr₂SnC is indexed in P63/mmc, with a = 3.366 Å, c = 14.620 Å, as DFT relaxed it. It started from the Materials Project's entry mp-4613, which PET-MAD relaxed first.", "RuAl is indexed in Pm-3m, with a = 2.977 Å, as DFT relaxed it. It started from the Crystallography Open Database's entry 1527371, which PET-MAD relaxed first."], "structure_relaxed_by_PET_MAD": {"cell_angstrom": [[5.048, -2.915, 0.0], [1.683, 8.744, 0.0], [0.0, 0.0, 32.005]], "elements": ["Sn", "Sn", "Sn", "Sn", "Sn", "Zr", "Zr", "Zr", "Zr", "Zr", "C", "C", "C", "C", "C", "Zr", "Zr", "Zr", "Zr", "Zr", "Sn", "Sn", "Sn", "Sn", "Sn", "Zr", "Zr", "Zr", "Zr", "Zr", "C", "C", "C", "C", "C", "Zr", "Zr", "Zr", "Zr", "Zr", "Al", "Al", "Al", "Al", "Ru", "Ru", "Ru", "Ru", "Al", "Al", "Al", "Al", "Ru", "Ru", "Ru", "Ru", "Al", "Al", "Al", "Al", "Ru", "Ru", "Ru", "Ru", "Al", "Al", "Al", "Al", "Ru", "Ru", "Ru", "Ru"], "positions_angstrom": [[5.32, 0.81, 17.803], [5.018, 7.169, 17.772], [1.48, 0.841, 17.773], [3.375, 4.134, 17.775], [1.35, 6.646, 17.775], [1.685, 4.852, 15.28], [5.052, -0.971, 15.279], [3.363, 1.944, 15.362], [5.041, 4.886, 15.317], [1.654, -0.982, 15.317], [3.358, 5.834, 14.061], [1.696, 2.905, 14.071], [5.028, 2.921, 14.085], [6.721, 5.83, 14.061], [3.348, 0.011, 14.085], [5.038, 0.977, 12.826], [3.353, -1.932, 12.818], [1.683, 0.974, 12.819], [3.364, 3.884, 12.82], [1.666, 6.805, 12.818], [1.683, 4.858, 10.399], [5.048, -0.972, 10.399], [3.366, 1.943, 10.399], [5.048, 4.858, 10.399], [1.683, -0.972, 10.399], [5.047, 0.976, 7.977], [3.364, -1.939, 7.977], [1.681, 0.976, 7.977], [3.364, 3.89, 7.977], [1.681, 6.805, 7.977], [3.364, 5.834, 6.723], [1.681, 2.919, 6.723], [5.047, 2.919, 6.723], [5.047, -2.91, 6.723], [3.364, 0.004, 6.723], [1.681, 4.862, 5.5], [5.047, -0.967, 5.5], [3.364, 1.947, 5.5], [5.047, 4.862, 5.5], [1.681, -0.967, 5.5], [6.918, 4.828, 20.278], [9.024, 8.397, 20.256], [9.38, 3.263, 20.277], [6.42, 9.902, 20.364], [4.614, 3.684, 20.057], [6.693, 7.396, 19.896], [7.043, 2.176, 19.901], [9.22, 5.83, 20.055], [5.849, 2.946, 22.265], [7.934, 6.597, 22.231], [8.355, 1.497, 22.231], [5.427, 8.042, 22.264], [5.63, 5.5, 22.285], [7.738, 9.139, 22.283], [8.153, 4.042, 22.285], [10.244, 7.693, 22.318], [6.89, 4.772, 24.4], [8.994, 8.415, 24.4], [9.415, 3.315, 24.4], [6.47, 9.872, 24.4], [4.577, 3.679, 24.4], [6.68, 7.322, 24.4], [7.101, 2.222, 24.4], [9.204, 5.865, 24.4], [5.839, 2.95, 26.505], [7.942, 6.594, 26.505], [8.363, 1.493, 26.505], [5.418, 8.051, 26.505], [5.628, 5.501, 26.505], [7.732, 9.144, 26.505], [8.152, 4.043, 26.505], [10.256, 7.687, 26.505]]}, "structure_relaxed_by_DFT": {"cell_angstrom": [[5.048, -2.915, 0.0], [1.683, 8.744, 0.0], [0.0, 0.0, 32.005]], "elements": ["Sn", "Sn", "Sn", "Sn", "Sn", "Zr", "Zr", "Zr", "Zr", "Zr", "C", "C", "C", "C", "C", "Zr", "Zr", "Zr", "Zr", "Zr", "Sn", "Sn", "Sn", "Sn", "Sn", "Zr", "Zr", "Zr", "Zr", "Zr", "C", "C", "C", "C", "C", "Zr", "Zr", "Zr", "Zr", "Zr", "Al", "Al", "Al", "Al", "Ru", "Ru", "Ru", "Ru", "Al", "Al", "Al", "Al", "Ru", "Ru", "Ru", "Ru", "Al", "Al", "Al", "Al", "Ru", "Ru", "Ru", "Ru", "Al", "Al", "Al", "Al", "Ru", "Ru", "Ru", "Ru"], "positions_angstrom": [[5.2, 0.886, 17.783], [5.014, 7.105, 17.731], [1.525, 0.881, 17.738], [3.37, 4.083, 17.737], [1.405, 6.683, 17.732], [1.692, 4.846, 15.279], [5.066, -0.972, 15.278], [3.369, 1.943, 15.341], [5.046, 4.875, 15.303], [1.668, -0.976, 15.304], [3.362, 5.826, 14.057], [1.699, 2.907, 14.06], [5.044, 2.918, 14.074], [6.733, 5.837, 14.056], [3.362, 0.005, 14.074], [5.045, 0.976, 12.816], [3.364, -1.94, 12.812], [1.695, 0.97, 12.814], [3.375, 3.88, 12.814], [1.681, 6.804, 12.812], [1.683, 4.858, 10.399], [5.048, -0.972, 10.399], [3.366, 1.943, 10.399], [5.048, 4.858, 10.399], [1.683, -0.972, 10.399], [5.047, 0.976, 7.977], [3.364, -1.939, 7.977], [1.681, 0.976, 7.977], [3.364, 3.89, 7.977], [1.681, 6.805, 7.977], [3.364, 5.834, 6.723], [1.681, 2.919, 6.723], [5.047, 2.919, 6.723], [5.047, -2.91, 6.723], [3.364, 0.004, 6.723], [1.681, 4.862, 5.5], [5.047, -0.967, 5.5], [3.364, 1.947, 5.5], [5.047, 4.862, 5.5], [1.681, -0.967, 5.5], [6.923, 4.832, 20.263], [9.02, 8.4, 20.242], [9.378, 3.256, 20.264], [6.432, 9.894, 20.38], [4.617, 3.669, 20.033], [6.68, 7.392, 19.84], [7.039, 2.186, 19.842], [9.233, 5.834, 20.032], [5.853, 2.944, 22.22], [7.938, 6.596, 22.187], [8.357, 1.494, 22.188], [5.429, 8.039, 22.22], [5.632, 5.498, 22.263], [7.742, 9.136, 22.268], [8.155, 4.04, 22.263], [10.245, 7.692, 22.307], [6.892, 4.77, 24.361], [8.995, 8.413, 24.361], [9.416, 3.313, 24.361], [6.471, 9.87, 24.361], [4.578, 3.677, 24.361], [6.681, 7.32, 24.361], [7.102, 2.22, 24.361], [9.206, 5.863, 24.361], [5.84, 2.948, 26.466], [7.944, 6.592, 26.466], [8.364, 1.491, 26.466], [5.419, 8.049, 26.466], [5.63, 5.499, 26.466], [7.733, 9.142, 26.466], [8.154, 4.041, 26.466], [10.257, 7.685, 26.466]]}, "run_times": ["search of a film's placings with PET-MAD (72 atoms): 37 s on 16 vCPUs (Intel Xeon).", "r²SCAN+rVV10 relaxation of a slab, 5 runs (32 to 72 atoms): 33 to 301 s each on 16 vCPUs (AMD EPYC, Intel Xeon)."]}